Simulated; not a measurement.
{"material": "amorphous SiO₂/largely crystalline HfO₂ with an oxide layer of 75% Al and 25% Eu", "family": "dipole layers between amorphous silica and largely crystalline hafnia", "design": {"dopant": "Eu", "codopant": "Al", "share": 75}, "added_cations_1e14_per_cm2": {"Al": 5.44, "Eu": 1.81}, "method": "Learned potentials made this structure. NEP89 quenched the two films, and PET-MAD relaxed them, and then, with every mass set to 25 u, melted the middle of the stack at 5000 K, held it at 3200 K for 4.5 ps, cooled it to 1400 K in 9 ps and then to 100 K, and relaxed it. r²SCAN in VASP at 420 eV (PAW, Γ point, dipole correction) then relaxed it for up to 12 steps, towards 0.12 eV/Å. Atoms tagged 0 stayed where the potentials put them, and those tagged 2 moved as one body. A threshold shift is the vacuum step of a blank, which is the same stack with a layer of HfO₂, less this stack's. The learned potential is poor for open 4f shells, so it melted Y in place of Eu, and only the DFT relaxation tells the two apart. There Eu is trivalent, with its 4f electrons held in the core, so their levels are left out of the gap. Our DFT code has no PAW file of Eu, Gd or Yb with 4f in the core, so VASP calculated these cells. The undoped ones are our DFT code's.", "check_against_measurements": "This method missed its check: for six elements, differences between mean shifts were 0.32 V off, where 0.25 was allowed and predicting no change gives 0.44. That supports a large change's direction, and not its size. The other quantities are unchecked. Measured with Al alone, in other stacks: +40 mV for each 10¹⁴/cm² (Suarez-Segovia et al., IEEE Electron Device Letters), and +0.12 V for 0.56 nm of its oxide (Zheng et al., IEEE Transactions on Electron Devices, 2022). No measured shift was compared for Eu.", "limits": "There is no silicon channel, gate metal or fixed charge, and the layer was put at the interface by hand. The potentials have no explicit long-range electrostatics. PET-MAD's energies favour large dipoles more than r²SCAN's do, so it probably exaggerates differences between layers. The slab's free faces can set its gap. The melt's height is fixed by an assumed volume for each oxide, which the added thickness mostly repeats.", "note": "This is one small glass. Its step scatters from glass to glass by 0.6 to 1.2 V, depending on the layer, so only the mean of many is a prediction. A state's shares are of its weight inside VASP's PAW spheres, and another division would give other shares.", "zero_of_the_shifts": "The blank only adds HfO₂ to HfO₂, which should shift nothing, yet its vacuum step lies 0.26 ± 0.05 V from that of the stack with no layer, for an unknown cause. So the zero of these shifts is unsure by about that much, and those from the blank were mostly more negative than the measured ones.", "threshold_shift_of_all_cells_V": {"mean": 0.061, "standard_error": 0.088, "cells": 125, "mean_from_the_stack_with_no_layer": 0.329}, "r2SCAN": {"vacuum_step_hafnia_less_silica_eV": -2.033, "slab_gap_eV": 4.074, "highest_filled_state_shares": {"O": 0.95, "Si": 0.0, "Hf": 0.04, "Eu": 0.01, "Al": 0.0}, "lowest_empty_state_shares": {"O": 0.15, "Si": 0.0, "Hf": 0.85, "Eu": 0.0, "Al": 0.0}, "threshold_shift_V": 0.681, "largest_force_left_eV_per_angstrom": 0.071, "dopants": {"Al": {"effective_coordination_number": 4.08, "oxygen_bond_angstrom": 1.792, "share_of_its_oxygens_on_Si": 0.19, "share_of_its_oxygens_on_Hf": 0.71}, "Eu": {"effective_coordination_number": 5.62, "oxygen_bond_angstrom": 2.325, "share_of_its_oxygens_on_Si": 0.42, "share_of_its_oxygens_on_Hf": 0.42}}, "Si_O_Si_bridges": 46, "oxygens_on_one_Si": 5, "O_O_bonds": 0}, "structure_from_the_learned_potentials": {"cell_angstrom": [10.5, 10.5, 28.0], "elements": "O O O O Si O O Si O Si O Si O O O O O Si Si O O Si Si Si O Si O O O Si O O O Si Si O O O Si O Si O O Si O Si O O Si O O O O O Si O O O O O O Si O Si Si O O O Si O O Si O O Hf O O O O O Hf O Hf Hf O O O Hf Hf O Hf Hf O O Hf Hf O O O O O O O O O Hf O O Hf Hf O O O O O O O Hf O O O Hf Hf Hf O Hf Hf O O O Hf O O O Hf O O O Hf O Hf O Hf O O Eu Al Al O O Al O O Al O O Al Al O O Eu O O O", "tags": "11101010110011101010101001111111010100000111000000000001100111001111000111221212221211212222211111112212122121221211212111211122221221122111212211111111111111111111", "positions_angstrom": [[1.352, 5.612, 12.193], [7.99, 8.317, 9.591], [9.469, 1.715, 11.906], [5.884, 2.443, 5.335], [2.856, 1.779, 11.408], [0.564, 1.267, 5.25], [6.968, 2.31, 11.61], [8.22, 1.629, 8.135], [8.578, 5.993, 9.354], [4.466, 5.06, 10.049], [4.979, 0.571, 7.1], [3.121, 4.092, 7.518], [7.576, 9.366, 11.991], [0.87, 9.667, 9.408], [10.0, 9.658, 11.517], [8.508, 2.124, 5.095], [8.965, 0.154, 9.747], [9.2, 8.319, 5.712], [1.636, 8.381, 8.875], [8.0, 7.351, 5.106], [5.664, 1.02, 9.637], [5.835, 0.018, 8.353], [8.524, 9.386, 10.669], [1.862, 1.843, 8.612], [3.276, 1.653, 5.466], [4.536, 7.769, 8.862], [8.434, 2.509, 9.498], [3.317, 4.895, 8.906], [9.787, 6.765, 11.677], [0.917, 7.023, 11.458], [7.351, 6.468, 11.884], [1.12, 7.137, 9.847], [7.012, 6.582, 7.383], [8.546, 5.855, 10.988], [3.934, 6.487, 6.005], [3.186, 8.498, 9.356], [9.583, 1.3, 7.332], [5.411, 6.386, 5.31], [4.66, 1.943, 6.285], [0.157, 7.94, 5.063], [6.974, 6.236, 5.782], [0.59, 1.653, 9.645], [3.016, 1.897, 9.751], [8.481, 2.706, 11.094], [1.915, 0.639, 7.521], [9.534, 1.0, 5.728], [1.792, 3.168, 7.65], [2.84, 7.321, 5.146], [8.152, 7.243, 8.343], [7.395, 0.229, 7.947], [2.162, 9.77, 5.26], [4.149, 7.168, 7.446], [7.429, 4.682, 5.464], [3.195, 5.057, 6.23], [1.643, 8.293, 5.643], [4.437, 1.824, 11.802], [5.126, 6.542, 9.754], [9.048, 9.944, 5.461], [7.467, 2.858, 7.377], [8.525, 7.894, 14.232], [5.41, 3.736, 10.079], [2.654, 4.636, 12.478], [4.41, 3.12, 7.374], [1.981, 0.748, 5.875], [5.6, 2.229, 10.734], [8.792, 4.297, 11.395], [5.597, 8.972, 8.692], [3.798, 5.205, 11.493], [7.337, 3.072, 5.769], [9.196, 7.953, 7.315], [1.437, 8.235, 7.24], [0.04, 0.259, 10.291], [3.175, 4.838, 13.972], [0.559, 3.248, 19.279], [2.192, 0.451, 22.509], [0.439, 6.85, 22.933], [4.59, 5.668, 18.703], [2.195, 9.698, 20.925], [7.536, 10.106, 15.526], [5.693, 9.705, 20.921], [9.191, 0.452, 22.507], [5.692, 7.178, 21.122], [9.516, 9.846, 18.675], [5.692, 0.455, 22.506], [7.388, 3.163, 19.386], [5.345, 9.147, 17.186], [5.692, 1.928, 21.116], [5.489, 10.404, 18.757], [7.443, 8.292, 21.405], [7.443, 4.409, 22.878], [5.692, 5.704, 22.51], [0.444, 3.037, 21.407], [3.943, 4.409, 22.882], [10.291, 5.718, 18.186], [10.037, 3.231, 15.726], [7.754, 1.231, 16.752], [0.807, 6.832, 15.754], [4.17, 8.471, 19.286], [3.831, 6.893, 15.863], [0.812, 0.445, 18.967], [0.442, 4.407, 22.878], [9.193, 7.173, 21.112], [3.724, 3.204, 19.21], [7.445, 6.852, 22.932], [7.153, 8.296, 19.282], [7.443, 3.042, 21.404], [2.192, 7.17, 21.119], [0.382, 8.39, 19.249], [3.941, 8.29, 21.409], [9.097, 4.357, 18.856], [7.442, 9.66, 22.88], [0.441, 9.657, 22.876], [6.022, 4.186, 16.563], [2.192, 1.92, 21.118], [3.481, 0.506, 18.654], [2.106, 7.026, 18.146], [3.94, 6.85, 22.937], [5.844, 7.299, 18.286], [9.193, 1.923, 21.118], [2.354, 4.302, 17.255], [1.672, 9.47, 16.882], [2.643, 5.276, 18.936], [3.942, 3.041, 21.407], [4.556, 8.573, 15.241], [3.209, 9.553, 14.269], [1.954, 2.037, 18.415], [2.192, 5.701, 22.511], [5.692, 4.456, 20.924], [3.941, 1.6, 22.933], [3.943, 9.659, 22.882], [5.705, 3.758, 18.455], [7.441, 1.602, 22.931], [9.19, 9.701, 20.922], [8.792, 1.965, 14.916], [2.279, 9.254, 18.732], [9.193, 4.45, 20.921], [0.442, 1.599, 22.936], [7.358, 5.485, 18.299], [2.393, 5.535, 15.648], [0.725, 4.428, 14.737], [9.192, 5.703, 22.505], [7.652, 0.188, 18.526], [0.443, 8.287, 21.404], [2.194, 4.449, 20.926], [5.778, 8.107, 13.849], [10.015, 6.175, 14.119], [0.348, 7.249, 17.503], [8.053, 8.418, 15.888], [9.342, 8.3, 17.166], [9.649, 0.361, 16.919], [7.291, 5.38, 16.453], [6.851, 7.145, 16.412], [1.175, 1.912, 16.494], [7.2, 7.856, 12.945], [2.213, 3.132, 12.048], [0.504, 10.354, 14.318], [1.843, 9.734, 13.202], [0.728, 0.188, 16.058], [1.44, 8.152, 12.468], [8.915, 2.988, 17.369], [8.976, 0.25, 13.484], [2.01, 0.473, 11.881], [8.726, 4.984, 15.497], [5.858, 1.665, 17.683]]}, "structure_after_r2SCAN": {"cell_angstrom": [10.5, 10.5, 28.0], "elements": "O O O O Si O O Si O Si O Si O O O O O Si Si O O Si Si Si O Si O O O Si O O O Si Si O O O Si O Si O O Si O Si O O Si O O O O O Si O O O O O O Si O Si Si O O O Si O O Si O O Hf O O O O O Hf O Hf Hf O O O Hf Hf O Hf Hf O O Hf Hf O O O O O O O O O Hf O O Hf Hf O O O O O O O Hf O O O Hf Hf Hf O Hf Hf O O O Hf O O O Hf O O O Hf O Hf O Hf O O Eu Al Al O O Al O O Al O O Al Al O O Eu O O O", "tags": "11101010110011101010101001111111010100000111000000000001100111001111000111221212221211212222211111112212122121221211212111211122221221122111212211111111111111111111", "positions_angstrom": [[1.309, 5.54, 12.008], [7.952, 8.27, 9.561], [9.622, 1.557, 11.698], [5.884, 2.443, 5.335], [2.874, 1.744, 11.348], [0.564, 1.267, 5.25], [7.062, 2.223, 11.616], [8.22, 1.629, 8.135], [8.594, 5.923, 9.256], [4.508, 5.052, 10.053], [4.979, 0.571, 7.1], [3.121, 4.092, 7.518], [7.426, 9.306, 11.799], [0.859, 9.723, 9.482], [9.902, 9.571, 11.479], [8.508, 2.124, 5.095], [8.963, 0.155, 9.687], [9.2, 8.319, 5.712], [1.607, 8.457, 8.864], [8.0, 7.351, 5.106], [5.701, 1.026, 9.64], [5.835, 0.018, 8.353], [8.495, 9.38, 10.566], [1.862, 1.843, 8.612], [3.276, 1.653, 5.466], [4.51, 7.779, 8.864], [8.442, 2.537, 9.47], [3.357, 4.866, 8.918], [9.768, 6.725, 11.5], [0.904, 6.965, 11.296], [7.348, 6.304, 11.757], [1.084, 7.12, 9.697], [7.012, 6.582, 7.383], [8.569, 5.751, 10.864], [3.934, 6.487, 6.005], [3.165, 8.515, 9.363], [9.583, 1.3, 7.332], [5.411, 6.386, 5.31], [4.66, 1.943, 6.285], [0.157, 7.94, 5.063], [6.974, 6.236, 5.782], [0.593, 1.707, 9.621], [3.055, 1.851, 9.707], [8.562, 2.635, 11.052], [1.915, 0.639, 7.521], [9.534, 1.0, 5.728], [1.792, 3.168, 7.65], [2.84, 7.321, 5.146], [8.152, 7.243, 8.343], [7.395, 0.229, 7.947], [2.162, 9.77, 5.26], [4.149, 7.168, 7.446], [7.429, 4.682, 5.464], [3.195, 5.057, 6.23], [1.643, 8.293, 5.643], [4.455, 1.792, 11.786], [5.124, 6.556, 9.762], [9.048, 9.944, 5.461], [7.467, 2.858, 7.377], [8.33, 7.834, 13.966], [5.48, 3.736, 10.136], [2.61, 4.601, 12.382], [4.41, 3.12, 7.374], [1.981, 0.748, 5.875], [5.656, 2.21, 10.754], [8.892, 4.224, 11.394], [5.577, 8.982, 8.702], [3.814, 5.177, 11.486], [7.337, 3.072, 5.769], [9.196, 7.953, 7.315], [1.437, 8.235, 7.24], [0.003, 0.368, 10.39], [3.042, 4.794, 13.9], [0.334, 2.974, 18.899], [1.951, 0.142, 22.089], [0.198, 6.541, 22.513], [4.351, 5.374, 18.299], [1.954, 9.389, 20.505], [7.239, 9.921, 15.27], [5.452, 9.396, 20.501], [8.95, 0.143, 22.087], [5.451, 6.869, 20.702], [9.292, 9.617, 18.293], [5.451, 0.146, 22.085], [7.15, 2.889, 18.982], [5.181, 8.928, 16.843], [5.451, 1.619, 20.695], [5.304, 10.151, 18.394], [7.202, 7.983, 20.985], [7.202, 4.1, 22.458], [5.451, 5.395, 22.09], [0.202, 2.728, 20.987], [3.702, 4.1, 22.462], [9.971, 5.469, 17.749], [9.856, 3.039, 15.422], [7.528, 1.063, 16.446], [0.54, 6.718, 15.433], [3.911, 8.142, 18.88], [3.647, 6.815, 15.674], [0.594, 0.173, 18.583], [0.201, 4.098, 22.458], [8.952, 6.864, 20.692], [3.503, 2.917, 18.837], [7.204, 6.543, 22.512], [6.866, 8.017, 18.881], [7.202, 2.733, 20.984], [1.951, 6.861, 20.699], [0.16, 8.108, 18.843], [3.7, 7.981, 20.989], [8.824, 4.12, 18.464], [7.201, 9.35, 22.46], [0.2, 9.348, 22.456], [5.828, 3.862, 16.183], [1.951, 1.611, 20.697], [3.265, 0.211, 18.276], [1.84, 6.669, 17.719], [3.699, 6.541, 22.517], [5.553, 7.028, 17.88], [8.952, 1.614, 20.697], [2.123, 4.048, 16.93], [1.419, 9.193, 16.54], [2.427, 4.988, 18.593], [3.7, 2.732, 20.987], [4.416, 8.424, 14.931], [3.1, 9.534, 14.1], [1.75, 1.774, 18.077], [1.951, 5.392, 22.09], [5.45, 4.147, 20.503], [3.7, 1.291, 22.513], [3.702, 9.35, 22.462], [5.469, 3.492, 18.067], [7.2, 1.293, 22.51], [8.949, 9.392, 20.502], [8.551, 1.819, 14.63], [2.07, 8.991, 18.343], [8.952, 4.141, 20.501], [0.201, 1.29, 22.516], [7.07, 5.208, 17.917], [2.145, 5.48, 15.494], [0.556, 4.271, 14.518], [8.951, 5.394, 22.084], [7.449, -0.037, 18.19], [0.202, 7.978, 20.984], [1.953, 4.14, 20.506], [5.55, 7.935, 13.479], [9.772, 5.963, 13.795], [0.059, 7.033, 17.178], [7.77, 8.229, 15.612], [9.055, 8.086, 16.862], [9.414, 0.121, 16.536], [7.03, 5.122, 16.066], [6.606, 6.892, 16.029], [0.962, 1.686, 16.198], [7.03, 7.76, 12.667], [2.209, 3.088, 11.966], [0.375, 10.206, 14.062], [1.752, 9.667, 13.011], [0.537, -0.018, 15.782], [1.463, 8.094, 12.268], [8.75, 2.724, 17.049], [8.768, -0.012, 13.371], [1.946, 0.466, 11.77], [8.491, 4.723, 15.178], [5.628, 1.401, 17.348]]}, "run_times": ["melt and quench of 2 cells with the learned potential PET-MAD, 64 runs (164 atoms): 3,118 to 6,490 s each on 4 vCPUs (AMD EPYC).", "r²SCAN relaxation in VASP, 128 runs (164 atoms): 824 to 10,440 s each on 16 vCPUs (AMD EPYC, Intel Xeon).", "HSE06 single point in VASP, 4 runs (164 atoms): 1,146 to 2,116 s each on 16 vCPUs (AMD EPYC)."]}